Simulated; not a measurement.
{"layers_of": "Rh", "formula": "Rh", "series": "Only the coverage changes.", "face": "Rh(211)", "about": "Part of a network of reactions for the thermal atomic layer deposition of Rh on itself. The slab was cut from the crystal at rev-vdW-DF2's lattice (a = 3.811 Å), and is 8.4 Å thick, with its lowest 50% of atoms held. It has (111) terraces three atoms wide, between (100) steps. In rev-vdW-DF2's tests of this slab with Cl, CO and an adatom, a finer k-mesh than the energies' moved an energy of adsorption by up to 0.02 eV (1.3%), a wider cell (where the site was the same) by 0.006 eV (0.4%), and more held layers by 0.03 eV (1.7%), where the percentages are of those energies' mean size. The clean slab has no moment in rev-vdW-DF2, but r²SCAN+rVV10 has a magnetic state that is 2 meV an atom lower, which isn't used.", "method": "Plane-wave PAW DFT in our DFT code. rev-vdW-DF2 made the structures and vibrations, from starts that learned potentials proposed, and r²SCAN+rVV10, optB88-vdW and RPBE are single points on those structures. optB88-vdW is close kin to rev-vdW-DF2, so their agreement shows little. RPBE has no dispersion, so it binds large fragments too weakly, to the slab and to each other. A star marks what is adsorbed. Energies are electronic, with no zero-point energy unless they say so. PET-MAD ran with D3 dispersion. The slab is Rh72, with its lowest 36 atoms held, in a cell of 1.07 nm² by 25 Å, with a dipole correction. Its k-mesh is 2×2 shifted for structures and 3×3 for energies, which are extrapolated from a Gaussian smearing of 0.2 eV. Each energy had a search for lower electronic states. rev-vdW-DF2's also tested for a magnet, and the other methods have spin only where it found one. Each layer is the lowest that was found with every copy whole and touching the slab, and with no atom of the slab over about 1.8 Å from its site. It has to repeat with the cell, so an order that doesn't fit is missed. Copies may not come within bonding distance, of about 1.25 single bonds, except by metal, Si or B atoms, or as bare P. Nothing here tests a layer against breaking up, or against a compound of the film.", "known_errors": ["Against 9 binding energies of H, O and small molecules on Ru, Rh and Ir, derived from measurements, the mean absolute error was 0.33 eV (29% of the mean size) in rev-vdW-DF2, 0.49 (43%) in r²SCAN+rVV10, 0.33 (29%) in optB88-vdW and 0.29 (25%) in RPBE. In rev-vdW-DF2, all of them were too strong. RPBE's error is mostly that of NH₃ and two alkanes, which it binds too weakly or not at all. In rev-vdW-DF2, 7 differences between them of over 0.2 eV (0.61 on average) were 25% off, and 100% had the right sign. So rev-vdW-DF2 missed our pass mark (0.2 eV and 25%, with differences under 50% off and 85% right in sign). Trends between faces are barely tested. No measured case had a halogen, a precursor or a large ligand, or was on Mo or a compound.", "Against the 7 densest layers seen in vacuum on Ru and Rh, the mean absolute error was 0.10 of a layer (17% of the mean size) in rev-vdW-DF2, 0.14 (23%) in r²SCAN+rVV10, 0.10 (17%) in optB88-vdW and 0.08 (14%) in RPBE. Ours end where one more molecule binds by under 30 kT, partly at assumed temperatures, and Cl's and Br's were 56% and 31% too dense in rev-vdW-DF2, though slow sticking may limit the measured ones. Against 2 measured falls of binding with coverage on Ru, the mean absolute error was 0.18 eV (41% of the mean size) in rev-vdW-DF2, 0.15 (34%) in r²SCAN+rVV10, 0.18 (40%) in optB88-vdW and 0.07 (16%) in RPBE. So rev-vdW-DF2 met our pass mark (20% in the layers, and 0.2 eV and 50% in the falls). No measured case was of a large ligand, or on Mo or a compound.", "For 42 random fragments and faces, a search twice as long from another seed differed by 0.010 eV a copy on average over 216 counts (4% of their mean change with coverage), and 0.24 at worst, where no atom of the slab had moved by over 0.8 Å. Where one had, it was 0.037 eV a copy on average over 69 counts (11% of their mean change with coverage), and 0.23 at worst.", "In 54 random cases with no spin in the narrower cells, VASP's r²SCAN+rVV10 gave the changes in a copy's mean energy with coverage within 0.011 eV of this program's on average (2.4% of their mean size), and 0.05 eV at worst."], "search": "At each count the learned potential PET-MAD began 64 to 80 relaxations, of ordered and random arrangements and of changes to the lowest. Another learned potential also ranked the lowest, with short anneals. DFT relaxed up to 4 of each count, and a lower one may exist.", "reaction": "Rh(solid) → Rh*", "how_to_read": "A further copy's energy is the mean for those added since the row before. Structures have z from the clean slab's highest atom. Only the last listed copy vibrates, with everything else still, and it needn't be a typical one.", "clean_face_in_rev-vdW-DF2": {"sides_Å": [[10.44, 0.0], [-2.09, 10.23]], "repeats_of_its_smallest_cell": 6, "work_function_eV": 5.15, "highest_atoms_Å": "Rh 5.91 0.85 -2.24; Rh 5.91 9.37 -2.24; Rh 3.82 2.55 -2.24; Rh 8.00 7.67 -2.24; Rh -0.35 5.96 -2.24; Rh 1.74 4.26 -2.24; Rh 0.00 8.52 -1.37; Rh 2.08 6.82 -1.37; Rh 0.00 0.00 -1.37; Rh 4.17 5.11 -1.37; Rh 6.26 3.41 -1.37; Rh 8.35 1.70 -1.37; Rh 2.43 9.36 -0.72; Rh 4.51 7.66 -0.72; Rh 2.43 0.84 -0.72; Rh 6.60 5.95 -0.72; Rh 8.69 4.25 -0.72; Rh 0.34 2.55 -0.72; Rh 4.83 1.66 0.00; Rh 6.92 -0.05 0.00; Rh 2.75 3.36 0.00; Rh 6.92 8.48 0.00; Rh -1.43 6.77 0.00; Rh 0.66 5.07 0.00"}, "layers": [{"copies": 1, "per_nm²": 0.9, "each_further_copy_eV": {"rev-vdW-DF2": 0.4, "r²SCAN+rVV10": 0.39, "optB88-vdW": 0.38, "RPBE": 0.34, "range": "0.06 eV, 16% of their mean size (0.02 eV without RPBE)", "signs": "agree"}, "in_rev-vdW-DF2": {"copies_by_their_bonds": {"Rh to 5 Rh": 1}, "bonds_to_the_slab_Å": {"Rh–Rh": "2.53 to 2.68"}, "mean_bader_charge_e": -0.01, "work_function_eV": 5.05, "largest_move_of_a_slab_atom_Å": 0.06, "the_last_copy's_wavenumbers_cm-1": "117 122 176", "structure_Å": "Rh 0.97 7.58 0.73"}}, {"copies": 4, "per_nm²": 3.7, "each_further_copy_eV": {"rev-vdW-DF2": 0.02, "r²SCAN+rVV10": 0.03, "optB88-vdW": 0.03, "RPBE": 0.02, "range": "0.01 eV, of values near zero (0.01 eV without RPBE)", "signs": "too near zero to tell"}, "mean_of_all_copies_eV": {"rev-vdW-DF2": 0.12, "r²SCAN+rVV10": 0.12, "optB88-vdW": 0.11, "RPBE": 0.1}, "in_rev-vdW-DF2": {"copies_by_their_bonds": {"Rh to 5 Rh": 4}, "bonds_to_the_slab_Å": {"Rh–Rh": "2.57 to 2.66"}, "to_the_nearest_other_copy_Å": "2.65 to 2.67", "contacts_of_bonding_length_between_copies": {"Rh–Rh": 3}, "mean_bader_charge_e": -0.04, "work_function_eV": 5.07, "largest_move_of_a_slab_atom_Å": 0.11, "the_last_copy's_wavenumbers_cm-1": "114 133 168", "structure_Å": "Rh 3.13 5.88 0.77; Rh 5.19 4.19 0.77; Rh 7.25 2.52 0.77; Rh 9.31 0.83 0.77"}}, {"copies": 6, "per_nm²": 5.6, "each_further_copy_eV": {"rev-vdW-DF2": -0.18, "r²SCAN+rVV10": -0.17, "optB88-vdW": -0.17, "RPBE": -0.16, "range": "0.02 eV, 12% of their mean size (0.01 eV without RPBE)", "signs": "agree"}, "mean_of_all_copies_eV": {"rev-vdW-DF2": 0.02, "r²SCAN+rVV10": 0.02, "optB88-vdW": 0.02, "RPBE": 0.02}, "in_rev-vdW-DF2": {"copies_by_their_bonds": {"Rh to 5 Rh": 6}, "bonds_to_the_slab_Å": {"Rh–Rh": "2.61 to 2.66"}, "to_the_nearest_other_copy_Å": "2.69 to 2.70", "contacts_of_bonding_length_between_copies": {"Rh–Rh": 6}, "mean_bader_charge_e": -0.06, "work_function_eV": 5.15, "largest_move_of_a_slab_atom_Å": 0.12, "the_last_copy's_wavenumbers_cm-1": "124 142 162", "structure_Å": "Rh 3.09 5.92 0.78; Rh 5.18 4.22 0.78; Rh 7.27 2.51 0.78; Rh 9.36 0.81 0.78; Rh -1.08 9.33 0.78; Rh 1.00 7.62 0.79"}}, {"copies": 8, "per_nm²": 7.5, "each_further_copy_eV": {"rev-vdW-DF2": 0.25, "r²SCAN+rVV10": 0.26, "optB88-vdW": 0.23, "RPBE": 0.22, "range": "0.04 eV, 17% of their mean size (0.03 eV without RPBE)", "signs": "agree"}, "mean_of_all_copies_eV": {"rev-vdW-DF2": 0.08, "r²SCAN+rVV10": 0.08, "optB88-vdW": 0.07, "RPBE": 0.07}, "in_rev-vdW-DF2": {"copies_by_their_bonds": {"Rh to 5 Rh": 6, "Rh to 3 Rh": 2}, "bonds_to_the_slab_Å": {"Rh–Rh": "2.57 to 2.71"}, "to_the_nearest_other_copy_Å": "2.62 to 2.70", "contacts_of_bonding_length_between_copies": {"Rh–Rh": 11}, "mean_bader_charge_e": -0.04, "work_function_eV": 5.08, "largest_move_of_a_slab_atom_Å": 0.15, "the_last_copy_is_bonded": "Rh to 3 Rh", "the_last_copy's_wavenumbers_cm-1": "119 135 166", "structure_Å": "Rh 3.13 5.96 0.81; Rh 5.19 4.23 0.83; Rh 7.30 2.56 0.81; Rh 9.35 0.81 0.79; Rh -1.08 9.33 0.79; Rh 1.01 7.62 0.79; Rh 7.57 5.07 1.53; Rh 5.54 6.73 1.53"}}, {"copies": 10, "per_nm²": 9.4, "each_further_copy_eV": {"rev-vdW-DF2": -0.02, "r²SCAN+rVV10": -0.02, "optB88-vdW": -0.02, "RPBE": -0.03, "range": "0.01 eV, of values near zero (0.00 eV without RPBE)", "signs": "too near zero to tell"}, "mean_of_all_copies_eV": {"rev-vdW-DF2": 0.06, "r²SCAN+rVV10": 0.06, "optB88-vdW": 0.05, "RPBE": 0.05}, "in_rev-vdW-DF2": {"copies_by_their_bonds": {"Rh to 5 Rh": 6, "Rh to 3 Rh": 4}, "bonds_to_the_slab_Å": {"Rh–Rh": "2.57 to 2.70"}, "to_the_nearest_other_copy_Å": "2.62 to 2.71", "contacts_of_bonding_length_between_copies": {"Rh–Rh": 17}, "mean_bader_charge_e": -0.03, "work_function_eV": 5.08, "largest_move_of_a_slab_atom_Å": 0.18, "the_last_copy_is_bonded": "Rh to 5 Rh", "the_last_copy's_wavenumbers_cm-1": "152 154 162", "structure_Å": "Rh 3.48 8.44 1.55; Rh 5.54 6.75 1.55; Rh 5.21 4.25 0.84; Rh 1.04 7.66 0.82; Rh 7.59 5.08 1.55; Rh 9.66 3.39 1.55; Rh 7.28 2.55 0.84; Rh -1.07 9.34 0.80; Rh 9.38 0.85 0.82; Rh 3.13 5.94 0.84"}}, {"copies": 12, "per_nm²": 11.2, "each_further_copy_eV": {"rev-vdW-DF2": -0.18, "r²SCAN+rVV10": -0.18, "optB88-vdW": -0.17, "RPBE": -0.16, "range": "0.02 eV, 12% of their mean size (0.01 eV without RPBE)", "signs": "agree"}, "mean_of_all_copies_eV": {"rev-vdW-DF2": 0.02, "r²SCAN+rVV10": 0.02, "optB88-vdW": 0.02, "RPBE": 0.01}, "in_rev-vdW-DF2": {"copies_by_their_bonds": {"Rh to 5 Rh": 6, "Rh to 3 Rh": 6}, "bonds_to_the_slab_Å": {"Rh–Rh": "2.61 to 2.69"}, "to_the_nearest_other_copy_Å": "2.64", "contacts_of_bonding_length_between_copies": {"Rh–Rh": 24}, "mean_bader_charge_e": -0.03, "work_function_eV": 5.16, "largest_move_of_a_slab_atom_Å": 0.18, "the_last_copy_is_bonded": "Rh to 5 Rh", "the_last_copy's_wavenumbers_cm-1": "155 156 161", "structure_Å": "Rh 9.39 0.84 0.85; Rh 1.04 7.66 0.84; Rh -1.05 9.36 0.85; Rh 3.44 8.48 1.56; Rh 7.30 2.55 0.85; Rh 1.35 1.66 1.56; Rh -0.74 3.36 1.56; Rh 5.21 4.25 0.85; Rh 5.53 6.77 1.56; Rh 7.62 5.06 1.56; Rh 3.44 -0.05 1.56; Rh 3.12 5.96 0.85"}}, {"copies": 14, "per_nm²": 13.1, "each_further_copy_eV": {"rev-vdW-DF2": 0.26, "r²SCAN+rVV10": 0.27, "optB88-vdW": 0.25, "RPBE": 0.23, "range": "0.04 eV, 16% of their mean size (0.02 eV without RPBE)", "signs": "agree"}, "mean_of_all_copies_eV": {"rev-vdW-DF2": 0.05, "r²SCAN+rVV10": 0.06, "optB88-vdW": 0.05, "RPBE": 0.04}, "in_rev-vdW-DF2": {"copies_by_their_bonds": {"Rh to 5 Rh": 6, "Rh to 3 Rh": 6, "Rh to 2 Rh": 2}, "bonds_to_the_slab_Å": {"Rh–Rh": "2.57 to 2.73"}, "to_the_nearest_other_copy_Å": "2.62 to 2.65", "contacts_of_bonding_length_between_copies": {"Rh–Rh": 31}, "mean_bader_charge_e": -0.03, "work_function_eV": 5.08, "largest_move_of_a_slab_atom_Å": 0.19, "the_last_copy_is_bonded": "Rh to 2 Rh", "the_last_copy's_wavenumbers_cm-1": "119 136 166", "structure_Å": "Rh 9.37 0.85 0.93; Rh 1.06 7.66 0.88; Rh -1.05 9.35 0.93; Rh 3.48 8.51 1.59; Rh 7.29 2.57 0.88; Rh 1.35 1.65 1.57; Rh 9.70 3.37 1.57; Rh 5.21 4.26 0.86; Rh 5.54 6.78 1.60; Rh 7.65 5.11 1.59; Rh 1.36 10.18 1.57; Rh 3.13 5.96 0.86; Rh 5.89 9.28 2.31; Rh 7.91 7.62 2.31"}}, {"copies": 16, "per_nm²": 15.0, "each_further_copy_eV": {"rev-vdW-DF2": -0.02, "r²SCAN+rVV10": -0.01, "optB88-vdW": -0.02, "RPBE": -0.02, "range": "0.01 eV, of values near zero (0.01 eV without RPBE)", "signs": "too near zero to tell"}, "mean_of_all_copies_eV": {"rev-vdW-DF2": 0.04, "r²SCAN+rVV10": 0.05, "optB88-vdW": 0.04, "RPBE": 0.04}, "in_rev-vdW-DF2": {"copies_by_their_bonds": {"Rh to 3 Rh": 6, "Rh to 5 Rh": 6, "Rh to 2 Rh": 4}, "bonds_to_the_slab_Å": {"Rh–Rh": "2.58 to 2.73"}, "to_the_nearest_other_copy_Å": "2.61 to 2.66", "contacts_of_bonding_length_between_copies": {"Rh–Rh": 39}, "mean_bader_charge_e": -0.03, "work_function_eV": 5.08, "largest_move_of_a_slab_atom_Å": 0.17, "the_last_copy_is_bonded": "Rh to 5 Rh", "the_last_copy's_wavenumbers_cm-1": "126 151 175", "structure_Å": "Rh 9.74 3.39 1.60; Rh 5.55 6.81 1.60; Rh -1.04 9.37 0.88; Rh 5.82 9.35 2.33; Rh 9.40 0.83 0.93; Rh 3.11 5.97 0.93; Rh 1.04 7.68 0.88; Rh 3.80 2.48 2.34; Rh 5.85 0.81 2.33; Rh 3.45 8.51 1.61; Rh 1.39 1.68 1.61; Rh 1.38 10.21 1.61; Rh 1.74 4.17 2.33; Rh 7.62 5.07 1.58; Rh 7.31 2.55 0.95; Rh 5.21 4.27 0.95"}}, {"copies": 18, "per_nm²": 16.9, "each_further_copy_eV": {"rev-vdW-DF2": -0.18, "r²SCAN+rVV10": -0.17, "optB88-vdW": -0.17, "RPBE": -0.15, "range": "0.03 eV, 18% of their mean size (0.01 eV without RPBE)", "signs": "agree"}, "mean_of_all_copies_eV": {"rev-vdW-DF2": 0.02, "r²SCAN+rVV10": 0.02, "optB88-vdW": 0.02, "RPBE": 0.01}, "in_rev-vdW-DF2": {"copies_by_their_bonds": {"Rh to 2 Rh": 6, "Rh to 5 Rh": 6, "Rh to 3 Rh": 6}, "bonds_to_the_slab_Å": {"Rh–Rh": "2.62 to 2.72"}, "to_the_nearest_other_copy_Å": "2.64 to 2.65", "contacts_of_bonding_length_between_copies": {"Rh–Rh": 48}, "mean_bader_charge_e": -0.03, "work_function_eV": 5.16, "largest_move_of_a_slab_atom_Å": 0.12, "the_last_copy_is_bonded": "Rh to 3 Rh", "the_last_copy's_wavenumbers_cm-1": "155 156 163", "structure_Å": "Rh 5.87 9.32 2.35; Rh 5.87 0.80 2.35; Rh -0.39 5.91 2.35; Rh 3.78 2.51 2.35; Rh 7.96 7.62 2.35; Rh 1.70 4.21 2.35; Rh 5.22 4.26 0.96; Rh 3.13 5.96 0.96; Rh 9.39 0.85 0.96; Rh 1.04 7.67 0.96; Rh 7.30 2.55 0.96; Rh -1.05 9.37 0.96; Rh 1.38 1.69 1.62; Rh -0.71 3.40 1.62; Rh 3.47 8.51 1.62; Rh 7.64 5.10 1.62; Rh 1.38 10.22 1.62; Rh 5.56 6.81 1.62"}}, {"copies": 19, "per_nm²": 17.8, "each_further_copy_eV": {"rev-vdW-DF2": 4.89, "r²SCAN+rVV10": 4.72, "optB88-vdW": 4.65, "RPBE": 4.88, "range": "0.24 eV, 5% of their mean size (0.24 eV without RPBE)", "signs": "agree"}, "mean_of_all_copies_eV": {"rev-vdW-DF2": 0.27, "r²SCAN+rVV10": 0.27, "optB88-vdW": 0.26, "RPBE": 0.27}, "in_rev-vdW-DF2": {"copies_by_their_bonds": {"Rh to 3 Rh": 6, "Rh to 1 Rh": 5, "Rh to 2 Rh": 5, "Rh to 5 Rh": 2, "Rh to 4 Rh": 1}, "bonds_to_the_slab_Å": {"Rh–Rh": "2.47 to 3.14"}, "to_the_nearest_other_copy_Å": "2.43 to 2.57", "contacts_of_bonding_length_between_copies": {"Rh–Rh": 52}, "mean_bader_charge_e": -0.03, "work_function_eV": 5.21, "largest_move_of_a_slab_atom_Å": 0.22, "the_last_copy_is_bonded": "Rh to 1 Rh", "the_last_copy's_wavenumbers_cm-1": "120 150 194", "structure_Å": "Rh 3.26 6.07 0.92; Rh 1.41 2.54 1.87; Rh -0.26 4.26 2.61; Rh 4.06 2.67 2.35; Rh 5.25 4.46 0.94; Rh 2.24 8.48 1.59; Rh 6.48 6.65 1.88; Rh 0.83 10.68 1.75; Rh 9.26 2.39 1.25; Rh 8.97 6.49 2.67; Rh 4.70 8.30 1.83; Rh -0.27 8.41 1.48; Rh 6.74 2.32 1.39; Rh 8.71 10.52 1.03; Rh 7.80 4.53 1.62; Rh 3.43 10.56 2.33; Rh 7.87 8.73 2.67; Rh 8.30 0.25 2.09; Rh 1.10 6.36 2.22"}}], "denser_layers": "The search stopped once further copies bound over 3.5 eV more weakly than a lone one on PET-MAD. Beyond 18 in the cell further copies bind over 3.5 eV more weakly than a lone one in rev-vdW-DF2, so those rows are forced packings. A real layer may saturate well before that.", "unevenness": "In rev-vdW-DF2 these counts lie above patches of a thinner and a denser layer: 4 (0.41 eV a cell), 8 (0.47 eV a cell), 10 (0.40 eV a cell), 14 (0.47 eV a cell), 16 (0.40 eV a cell). Either the copies gather into islands, or the cell or the search missed a lower arrangement.", "lower_structures": ["In rev-vdW-DF2, with 19 in the cell, a start in which a copy rose out of contact with the slab ended 4.59 eV a cell lower, so that layer is at best metastable."], "whether_the_methods_agree_on_further_copies": {"margin_eV": 0.05, "on_each_member's_sign": {"agree": 7, "disagree": 0, "too_close_to_tell": 3}, "on_each_pair's_order": {"agree": 38, "disagree": 0, "too_close_to_tell": 7}}, "run_times": ["a search for a fragment's layers with the learned potential PET-MAD (94 atoms): 1,915 s on 16 vCPUs (AMD EPYC).", "anneals by molecular dynamics, and relaxations with a learned potential, and not DFT, 10 runs (73 to 91 atoms): 99 to 141 s each on one shared H100.", "relaxations with a learned potential, and not DFT, 10 runs (73 to 91 atoms): 1 to 2 s each on one shared H100.", "rev-vdW-DF2 relaxation of a slab in our DFT code, 29 runs (72 to 91 atoms): 34 to 474 s each on 16 vCPUs (AMD EPYC, Intel Xeon).", "rev-vdW-DF2 single point on a slab in our DFT code, with a search for lower electronic states, 12 runs (72 to 91 atoms): 25 to 1,098 s each on 16 vCPUs (AMD EPYC).", "r²SCAN+rVV10 single point on a slab in our DFT code, with a search for lower electronic states, 11 runs (72 to 91 atoms): 122 to 311 s each on 16 vCPUs (AMD EPYC, Intel Xeon).", "optB88-vdW single point on a slab in our DFT code, with a search for lower electronic states, 11 runs (72 to 91 atoms): 38 to 99 s each on 16 vCPUs (AMD EPYC).", "RPBE single point on a slab in our DFT code, with a search for lower electronic states, 11 runs (72 to 91 atoms): 29 to 75 s each on 16 vCPUs (AMD EPYC, Intel Xeon).", "rev-vdW-DF2 force constants of an adsorbate by finite differences in our DFT code, 10 runs (73 to 91 atoms): 124 to 393 s each on 16 vCPUs (AMD EPYC, Intel Xeon)."]}